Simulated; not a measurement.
{"formula": "C6H10N3O6PZn", "space_group": "P-1", "property": "band gap under pressure", "method": {"name": "r²SCAN+rVV10, from cells of slightly less and more volume with the shape and atoms relaxed, at 0 K", "program": "dft", "known_error": "In our tests of r²SCAN on nine mostly stiff crystals without moments, the gap's dE/d ln V was on average 1.0 eV from the measured one and its dE/dP 7 meV per GPa, though a soft crystal's error per GPa can be many times that."}, "notes": ["The remaining notes are on the crystal's structure and ground state.", "The gap in r²SCAN+rVV10 is typically 20 to 30% too narrow, by our tests."], "values": {"gap_slope_with_pressure_meV_per_GPa": null, "gap_slope_with_log_volume_eV": null, "least_direct_gap_slope_with_log_volume_eV": null, "hydrostatic_bulk_modulus_GPa": null}, "structure": {"cell": {"a": 5.157, "b": 9.451, "c": 10.668, "alpha": 86.48, "beta": 84.1, "gamma": 76.11}, "sites": [["Zn", "2i", 0.2008, 0.1877, 0.4551], ["C", "2i", 0.0746, 0.529, 0.6587], ["C", "2i", 0.1852, 0.5198, 0.1765], ["C", "2i", 0.3078, 0.3902, 0.2328], ["C", "2i", 0.4253, 0.8554, 0.8476], ["C", "2i", 0.4228, 0.7069, 0.7975], ["C", "2i", 0.49, 0.1615, 0.0181], ["P", "2i", 0.2845, 0.8625, 0.3942], ["O", "2i", 0.0672, 0.7766, 0.4042], ["O", "2i", 0.1609, 0.024, 0.3609], ["O", "2i", 0.25, 0.1683, 1.002], ["O", "2i", 0.3263, 0.8284, 0.0676], ["O", "2i", 0.4313, 0.8432, 0.5127], ["O", "2i", 0.499, 0.8021, 0.2814], ["N", "2i", 0.0554, 0.4328, 0.7542], ["N", "2i", 0.1409, 0.3609, 0.3361], ["N", "2i", 0.1484, 0.9491, 0.8473], ["H", "2i", 0.0119, 0.9027, 0.9042], ["H", "2i", 0.0801, 0.9625, 0.7579], ["H", "2i", 0.1413, 0.0498, 0.8813], ["H", "2i", 0.1884, 0.334, 0.7608], ["H", "2i", 0.2426, 0.5173, 0.5878], ["H", "2i", 0.2493, 0.5841, 0.0979], ["H", "2i", 0.3029, 0.6517, 0.8656], ["H", "2i", 0.3209, 0.7296, 0.711], ["H", "2i", 0.4231, 0.8127, 0.1944], ["H", "2i", 0.4421, 0.0911, 0.214]], "relaxed_in": "r²SCAN+rVV10", "starting_structure": "a measured one from the Crystallography Open Database"}, "ground_state": {"method": "r²SCAN+rVV10", "program": "dft", "energy_above_hull_meV_per_atom": 120, "band_gap_eV": 5.03, "magnetic_order": "none"}, "notes_on_the_results": {"notes": ["Under pressure the structure rearranges, with atoms moving by up to 0.16 Å, so the numbers that follow may be far off, and don't count as results. With 2% less and more volume (steps of 0.02 in ln V), and the shape and atoms relaxed, the pressure changes by +0.34 and −0.36 GPa, which is a bulk modulus of 17.5 GPa. Each 1% of volume changes a by 0.21%, b by 0.81% and c by 0.13%, and the angles too. The r²SCAN+rVV10 gap changes by −11 meV when squeezed and by +12 meV when stretched, so dE/d ln V is 0.56 eV and dE/dP is −31.8 meV per GPa. The least direct gap changes by −17 meV when squeezed and by −2 meV when stretched. Those make no single slope. The squeezed side alone gives a dE/d ln V of 0.86 eV and the stretched side −0.08, and neither counts as a result."]}, "run_times": {"this_property": ["r²SCAN+rVV10 relaxation in a fixed cell, 11 runs (54 atoms, 84 k-points): from 34 s (2 steps) to 5.0 min (11 steps) on 16 vCPUs, summing to 19 min.", "r²SCAN+rVV10 single point with band energies, 3 runs (54 atoms, 24 k-points): from 19 s (bands at 42 k-points) to 21 s (bands at 47 k-points) on 16 vCPUs (AMD EPYC), summing to 59 s.", "Together these used 5.2 vCPU-hours."]}}